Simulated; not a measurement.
{"formula": "C18H10F2N2O", "space_group": "P-1", "property": "electric field gradients and quadrupole couplings", "method": {"name": "r²SCAN+rVV10", "program": "dft", "known_error": "In our tests on 74 crystals, 83 quadrupole couplings of various elements lay typically 10% from the measured ones, and within 25% four times in five, though small ones can be far off."}, "notes": ["The gradients are for atoms at rest. Vzz is the tensor's principal value of largest size. A coupling is the size of eQVzz/h, for the isotope's tabulated quadrupole moment Q (Stone, IAEA, INDC(NDS)-0833, 2021). A site's number counts its element's sites in the structure's order.", "Our tests had no ²H, and no ¹⁴N in a molecule. Where water or a CH₃, NH₃ or NH₄ group turns, a measured coupling is an average, and can be far smaller.", "The remaining notes are on the crystal's structure and ground state.", "In a crystal of molecules, the gap in r²SCAN+rVV10 was typically 35 to 45% narrower than by G₀W₀ in our tests."], "caution": "Some of these results are doubtful; see the notes after them.", "values": {"sites": {"C1": {"Vzz_1e21_V_per_m2": -3.06, "asymmetry": 0.49}, "C2": {"Vzz_1e21_V_per_m2": 2.94, "asymmetry": 0.19}, "C3": {"Vzz_1e21_V_per_m2": 3.92, "asymmetry": 0.02}, "C4": {"Vzz_1e21_V_per_m2": 3.09, "asymmetry": 0.56}, "C5": {"Vzz_1e21_V_per_m2": 3.07, "asymmetry": 0.15}, "C6": {"Vzz_1e21_V_per_m2": 2.22, "asymmetry": 0.67}, "C7": {"Vzz_1e21_V_per_m2": -1.04, "asymmetry": 0.98}, "C8": {"Vzz_1e21_V_per_m2": -2.24, "asymmetry": 0.35}, "C9": {"Vzz_1e21_V_per_m2": 1.79, "asymmetry": 0.21}, "C10": {"Vzz_1e21_V_per_m2": -4.01, "asymmetry": 0.95}, "C11": {"Vzz_1e21_V_per_m2": -3.66, "asymmetry": 0.64}, "C12": {"Vzz_1e21_V_per_m2": 2.36, "asymmetry": 0.26}, "C13": {"Vzz_1e21_V_per_m2": -4.02, "asymmetry": 0.99}, "C14": {"Vzz_1e21_V_per_m2": 2.47, "asymmetry": 0.2}, "C15": {"Vzz_1e21_V_per_m2": 2.89, "asymmetry": 0.08}, "C16": {"Vzz_1e21_V_per_m2": 2.46, "asymmetry": 0.31}, "C17": {"Vzz_1e21_V_per_m2": 2.53, "asymmetry": 0.16}, "C18": {"Vzz_1e21_V_per_m2": 2.61, "asymmetry": 0.06}, "H1": {"Vzz_1e21_V_per_m2": 2.78, "asymmetry": 0.04, "isotope": "2H", "quadrupole_coupling_size_MHz": 0.192, "highest_NQR_line_MHz": 0.146}, "H2": {"Vzz_1e21_V_per_m2": 2.9, "asymmetry": 0.04, "isotope": "2H", "quadrupole_coupling_size_MHz": 0.2, "highest_NQR_line_MHz": 0.152}, "H3": {"Vzz_1e21_V_per_m2": 2.73, "asymmetry": 0.07, "isotope": "2H", "quadrupole_coupling_size_MHz": 0.189, "highest_NQR_line_MHz": 0.145}, "H4": {"Vzz_1e21_V_per_m2": 2.85, "asymmetry": 0.06, "isotope": "2H", "quadrupole_coupling_size_MHz": 0.197, "highest_NQR_line_MHz": 0.151}, "H5": {"Vzz_1e21_V_per_m2": 2.92, "asymmetry": 0.06, "isotope": "2H", "quadrupole_coupling_size_MHz": 0.202, "highest_NQR_line_MHz": 0.155}, "H6": {"Vzz_1e21_V_per_m2": 2.93, "asymmetry": 0.06, "isotope": "2H", "quadrupole_coupling_size_MHz": 0.202, "highest_NQR_line_MHz": 0.155}, "H7": {"Vzz_1e21_V_per_m2": 2.88, "asymmetry": 0.06, "isotope": "2H", "quadrupole_coupling_size_MHz": 0.199, "highest_NQR_line_MHz": 0.152}, "H8": {"Vzz_1e21_V_per_m2": 2.88, "asymmetry": 0.06, "isotope": "2H", "quadrupole_coupling_size_MHz": 0.199, "highest_NQR_line_MHz": 0.152}, "H9": {"Vzz_1e21_V_per_m2": 2.83, "asymmetry": 0.06, "isotope": "2H", "quadrupole_coupling_size_MHz": 0.195, "highest_NQR_line_MHz": 0.15}, "H10": {"Vzz_1e21_V_per_m2": 2.9, "asymmetry": 0.05, "isotope": "2H", "quadrupole_coupling_size_MHz": 0.201, "highest_NQR_line_MHz": 0.153}, "O": {"Vzz_1e21_V_per_m2": 13.9, "asymmetry": 0.33, "isotope": "17O", "quadrupole_coupling_size_MHz": 8.63, "highest_NQR_line_MHz": 2.54}, "N1": {"Vzz_1e21_V_per_m2": -7.75, "asymmetry": 0.11, "Vzz_axis": "at 50° to its shortest bond (to C)", "isotope": "14N", "quadrupole_coupling_size_MHz": 3.83, "highest_NQR_line_MHz": 2.98}, "N2": {"Vzz_1e21_V_per_m2": -9.71, "asymmetry": 0.26, "Vzz_axis": "at 57° to its shortest bond (to C)", "isotope": "14N", "quadrupole_coupling_size_MHz": 4.8, "highest_NQR_line_MHz": 3.91}, "F1": {"Vzz_1e21_V_per_m2": 27.9, "asymmetry": 0.19}, "F2": {"Vzz_1e21_V_per_m2": 27.9, "asymmetry": 0.16}}}, "structure": {"cell": {"a": 7.546, "b": 9.427, "c": 10.085, "alpha": 105.23, "beta": 103.58, "gamma": 96.65}, "sites": [["C", "2i", 0.0109, 0.2885, 0.3136], ["C", "2i", 0.0215, 0.7485, 0.1421], ["C", "2i", 0.0494, 0.754, 0.2845], ["C", "2i", 0.0614, 0.8817, 0.1105], ["C", "2i", 0.1194, 0.8912, 0.3892], ["C", "2i", 0.1564, 0.0188, 0.3475], ["C", "2i", 0.179, 0.2985, 0.4248], ["C", "2i", 0.2107, 0.6797, 0.8433], ["C", "2i", 0.2362, 0.1686, 0.4519], ["C", "2i", 0.2736, 0.4383, 0.517], ["C", "2i", 0.2818, 0.792, 0.7926], ["C", "2i", 0.3279, 0.6361, 0.948], ["C", "2i", 0.3807, 0.19, 0.5742], ["C", "2i", 0.4231, 0.4565, 0.6337], ["C", "2i", 0.4189, 0.1844, 0.0616], ["C", "2i", 0.4654, 0.8618, 0.8352], ["C", "2i", 0.477, 0.3298, 0.6625], ["C", "2i", 0.4864, 0.2935, 0.0053], ["H", "2i", 0.0203, 0.6524, 0.3132], ["H", "2i", 0.0295, 0.3557, 0.944], ["H", "2i", 0.0398, 0.8815, 0], ["H", "2i", 0.1445, 0.8991, 0.501], ["H", "2i", 0.2767, 0.5505, 0.9906], ["H", "2i", 0.2731, 0.1338, 0.0244], ["H", "2i", 0.3909, 0.3235, 0.9232], ["H", "2i", 0.406, 0.6628, 0.2485], ["H", "2i", 0.4938, 0.568, 0.7006], ["H", "2i", 0.4831, 0.0533, 0.2078], ["O", "2i", 0.1392, 0.8132, 0.6928], ["N", "2i", 0.023, 0.6303, 0.7719], ["N", "2i", 0.1256, 0.0142, 0.2096], ["F", "2i", 0.216, 0.562, 0.4949], ["F", "2i", 0.4359, 0.0703, 0.6085]], "relaxed_in": "r²SCAN+rVV10", "starting_structure": "a measured one from the Crystallography Open Database"}, "ground_state": {"method": "r²SCAN+rVV10", "program": "dft", "energy_above_hull_meV_per_atom": 324, "magnetic_order": "none"}, "notes_on_the_results": {"notes": ["By Löwdin's projections, N1's p orbital along the axis of Vzz holds 1.58 electrons, and the two across it 1.17 each on average; N2's p orbital along the axis of Vzz holds 1.62 electrons, and the two across it 1.14 each on average. These counts move charge from anions to cations, so they compare only between sites with like neighbours, and to about 0.03 electron. In our tests such counts followed large changes of a gradient, but not always those of about 10%.", "Where the asymmetry is near 1, Vzz's sign and axis say little.", "The remaining notes are on the crystal's structure and ground state.", "Its volume ends 7% smaller than in the measured structure from which it began. The calculation leaves out thermal and zero-point expansion."]}, "run_times": {"this_property": ["r²SCAN+rVV10 single point with electric field gradients (66 atoms, 60 k-points): 16 s on 16 vCPUs (AMD EPYC).", "r²SCAN+rVV10 single point (66 atoms, 60 k-points): 43 s on 16 vCPUs (AMD EPYC).", "Together these used 16 vCPU-minutes."]}}